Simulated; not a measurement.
{"material": "amorphous SiO₂/largely crystalline HfO₂ with an oxide layer of 50% Ga and 50% Yb", "family": "dipole layers between amorphous silica and largely crystalline hafnia", "design": {"dopant": "Ga", "codopant": "Yb", "share": 50}, "added_cations_1e14_per_cm2": {"Ga": 3.63, "Yb": 3.63}, "method": "Learned potentials made this structure. NEP89 quenched the two films, and PET-MAD relaxed them, and then, with every mass set to 25 u, melted the middle of the stack at 5000 K, held it at 3200 K for 4.5 ps, cooled it to 1400 K in 9 ps and then to 100 K, and relaxed it. r²SCAN in VASP at 420 eV (PAW, Γ point, dipole correction) then relaxed it for up to 12 steps, towards 0.12 eV/Å. Atoms tagged 0 stayed where the potentials put them, and those tagged 2 moved as one body. A threshold shift is the vacuum step of a blank, which is the same stack with a layer of HfO₂, less this stack's. The learned potential is poor for open 4f shells, so it melted Lu in place of Yb, and only the DFT relaxation tells the two apart. There Yb is trivalent, with its 4f electrons held in the core, so their levels are left out of the gap. Our DFT code has no PAW file of Eu, Gd or Yb with 4f in the core, so VASP calculated these cells. The undoped ones are our DFT code's.", "check_against_measurements": "This method missed its check: for six elements, differences between mean shifts were 0.32 V off, where 0.25 was allowed and predicting no change gives 0.44. That supports a large change's direction, and not its size. The other quantities are unchecked. No measured shift was compared for Ga. No measured shift was compared for Yb.", "limits": "There is no silicon channel, gate metal or fixed charge, and the layer was put at the interface by hand. The potentials have no explicit long-range electrostatics. PET-MAD's energies favour large dipoles more than r²SCAN's do, so it probably exaggerates differences between layers. The slab's free faces can set its gap. The melt's height is fixed by an assumed volume for each oxide, which the added thickness mostly repeats.", "note": "This is one small glass. Its step scatters from glass to glass by 0.6 to 1.2 V, depending on the layer, so only the mean of many is a prediction. A state's shares are of its weight inside VASP's PAW spheres, and another division would give other shares.", "zero_of_the_shifts": "The blank only adds HfO₂ to HfO₂, which should shift nothing, yet its vacuum step lies 0.26 ± 0.05 V from that of the stack with no layer, for an unknown cause. So the zero of these shifts is unsure by about that much, and those from the blank were mostly more negative than the measured ones.", "threshold_shift_of_all_cells_V": {"mean": 0.029, "standard_error": 0.077, "cells": 128, "mean_from_the_stack_with_no_layer": 0.294}, "r2SCAN": {"vacuum_step_hafnia_less_silica_eV": -1.746, "slab_gap_eV": 4.029, "highest_filled_state_shares": {"Si": 0.0, "O": 0.88, "Hf": 0.07, "Ga": 0.03, "Yb": 0.01}, "lowest_empty_state_shares": {"Si": 0.0, "O": 0.13, "Hf": 0.87, "Ga": 0.0, "Yb": 0.0}, "threshold_shift_V": 0.13, "largest_force_left_eV_per_angstrom": 0.227, "dopants": {"Ga": {"effective_coordination_number": 3.9, "oxygen_bond_angstrom": 1.856, "share_of_its_oxygens_on_Si": 0.53, "share_of_its_oxygens_on_Hf": 0.33}, "Yb": {"effective_coordination_number": 4.59, "oxygen_bond_angstrom": 2.167, "share_of_its_oxygens_on_Si": 0.6, "share_of_its_oxygens_on_Hf": 0.35}}, "Si_O_Si_bridges": 38, "oxygens_on_one_Si": 20, "O_O_bonds": 0}, "structure_from_the_learned_potentials": {"cell_angstrom": [10.5, 10.5, 29.0], "elements": "Si O Si O O O O O O Si O O O O Si Si O Si O Si O O O O Si O Si Si O O Si O O Si Si Si O O O Si O Si O O O Si Si Si Si O O O O O O O O O O O Si Si O O Si O O Si O O O O Hf O O O O O O O O O O O Hf Hf Hf O Hf O O O O O Hf Hf O O Hf O Hf O O O Hf O O O O Hf Hf O O Hf O O O O Hf Hf O O Hf Hf O O Hf O O Hf O O O Hf Hf O O O Hf O Hf O Hf O O O O O Ga O O Yb Ga Yb O O O O O O Yb Ga Yb Ga", "tags": "11101010110010101110000110000110000010011010110111100110111000100001110011112122211211121222111221212222121122212221211121121112211112211221222211111111111111111111", "positions_angstrom": [[5.884, 9.925, 10.796], [10.331, 1.02, 10.43], [1.896, 10.166, 14.658], [9.895, 1.526, 6.304], [6.33, 2.959, 17.329], [2.95, 8.216, 5.582], [0.508, 10.45, 13.871], [3.954, 6.67, 9.007], [9.356, 0.741, 18.117], [1.835, 1.914, 16.453], [7.539, 0.433, 5.536], [5.524, 9.154, 5.507], [0.473, 6.879, 12.222], [8.316, 4.594, 7.948], [9.46, 7.446, 12.834], [4.426, 3.384, 8.83], [4.025, 1.754, 12.711], [6.957, 5.298, 8.646], [2.239, 1.962, 10.641], [0.412, 2.685, 6.847], [1.203, 8.597, 7.494], [1.874, 0.763, 8.472], [1.94, 2.366, 6.431], [6.36, 6.774, 8.144], [8.393, 5.12, 11.292], [10.326, 4.081, 6.282], [7.068, 9.426, 5.977], [8.041, 10.284, 8.577], [0.317, 2.795, 8.476], [5.573, 8.52, 10.048], [9.496, 4.864, 15.753], [9.375, 7.399, 7.528], [2.1, 6.208, 7.076], [9.219, 7.242, 5.91], [4.06, 9.236, 6.237], [2.875, 1.327, 7.282], [8.573, 9.759, 16.015], [3.12, 4.274, 8.502], [8.546, 5.795, 5.585], [6.042, 2.624, 15.703], [6.288, 9.976, 12.335], [1.636, 7.568, 6.304], [8.37, 6.295, 12.424], [5.764, 4.244, 8.477], [7.241, 5.455, 10.218], [3.804, 1.753, 11.09], [8.265, 1.59, 6.413], [5.11, 7.743, 8.695], [0.374, 6.538, 10.567], [4.572, 3.01, 10.396], [7.437, 10.339, 10.1], [0.289, 7.352, 5.377], [3.415, 0.221, 6.238], [9.8, 5.344, 10.489], [3.078, 9.481, 13.856], [9.588, 9.929, 8.241], [8.219, 3.638, 11.897], [4.611, 0.419, 10.531], [9.136, 8.853, 12.191], [7.849, 1.303, 7.991], [10.303, 8.498, 8.291], [2.657, 5.803, 8.551], [1.676, 5.994, 9.824], [7.112, 9.356, 7.609], [8.732, 4.411, 6.404], [4.313, 8.902, 7.788], [8.168, 8.371, 5.376], [1.003, 1.662, 9.55], [9.718, 4.28, 14.286], [10.463, 7.928, 9.805], [4.19, 2.051, 7.927], [7.878, 3.098, 5.911], [4.086, 9.772, 18.28], [7.087, 3.492, 14.857], [0.792, 6.309, 19.89], [2.046, 3.429, 16.931], [0.756, 4.308, 23.623], [7.733, 0.78, 19.987], [4.257, 4.309, 23.623], [0.757, 9.558, 23.624], [9.509, 1.899, 21.614], [4.132, 0.826, 19.9], [4.181, 3.196, 19.004], [7.757, 9.556, 23.623], [7.86, 9.849, 18.309], [7.696, 4.729, 18.033], [5.928, 7.221, 19.368], [4.258, 9.557, 23.623], [2.796, 7.204, 19.497], [6.008, 9.874, 21.804], [6.006, 1.901, 21.614], [9.508, 9.874, 21.803], [4.482, 8.63, 19.94], [4.4, 7.653, 17.858], [0.712, 4.911, 18.062], [2.506, 8.407, 23.194], [4.254, 7.117, 23.561], [0.707, 3.307, 19.349], [9.508, 3.157, 23.196], [7.788, 3.232, 19.411], [4.258, 5.742, 22.093], [7.76, 4.308, 23.624], [7.76, 7.116, 23.564], [4.259, 1.867, 23.57], [9.284, 7.281, 19.611], [2.507, 4.626, 21.805], [2.156, 9.018, 18.734], [9.839, 8.748, 18.389], [9.508, 4.621, 21.801], [6.008, 3.157, 23.197], [9.508, 8.406, 23.195], [5.99, 0.272, 18.19], [0.758, 7.115, 23.568], [4.259, 0.495, 22.098], [2.502, 7.153, 21.61], [4.333, 5.99, 20.032], [0.758, 1.866, 23.569], [0.443, 5.606, 16.073], [7.842, 7.833, 15.653], [0.679, 10.13, 17.874], [2.509, 1.904, 21.615], [5.941, 5.606, 17.9], [9.478, 2.054, 19.557], [2.508, 3.159, 23.198], [0.789, 0.768, 19.883], [7.645, 8.551, 19.864], [2.537, 2.173, 19.549], [6.009, 4.625, 21.805], [6.008, 7.15, 21.612], [5.972, 1.977, 19.301], [7.629, 5.952, 19.904], [9.39, 3.782, 17.009], [5.96, 1.11, 15.263], [7.759, 0.492, 22.096], [0.757, 5.744, 22.094], [2.543, 1.341, 15.076], [2.303, 4.169, 13.714], [7.758, 1.866, 23.566], [0.759, 0.494, 22.097], [9.432, 5.856, 18.268], [7.76, 5.741, 22.094], [9.511, 7.15, 21.612], [6.008, 8.407, 23.194], [2.509, 9.878, 21.806], [8.158, 5.793, 16.047], [6.019, 8.1, 14.917], [2.483, 5.773, 18.072], [1.418, 9.514, 16.085], [4.419, 7.764, 15.977], [4.22, 9.59, 16.272], [0.323, 1.358, 16.337], [5.136, 10.072, 14.176], [3.415, 2.849, 14.029], [8.982, 0.312, 11.817], [3.466, 6.321, 15.446], [4.532, 3.32, 15.48], [9.511, 7.502, 14.438], [2.463, 1.033, 17.758], [7.156, 8.045, 17.526], [8.782, 1.376, 13.701], [1.692, 5.94, 14.348], [8.388, 3.185, 13.645], [4.127, 4.674, 17.234], [9.654, 0.442, 15.051]]}, "structure_after_r2SCAN": {"cell_angstrom": [10.5, 10.5, 29.0], "elements": "Si O Si O O O O O O Si O O O O Si Si O Si O Si O O O O Si O Si Si O O Si O O Si Si Si O O O Si O Si O O O Si Si Si Si O O O O O O O O O O O Si Si O O Si O O Si O O O O Hf O O O O O O O O O O O Hf Hf Hf O Hf O O O O O Hf Hf O O Hf O Hf O O O Hf O O O O Hf Hf O O Hf O O O O Hf Hf O O Hf Hf O O Hf O O Hf O O O Hf Hf O O O Hf O Hf O Hf O O O O O Ga O O Yb Ga Yb O O O O O O Yb Ga Yb Ga", "tags": "11101010110010101110000110000110000010011010110111100110111000100001110011112122211211121222111221212222121122212221211121121112211112211221222211111111111111111111", "positions_angstrom": [[5.89, 9.886, 10.744], [10.343, 1.024, 10.395], [1.545, 10.319, 14.35], [9.895, 1.526, 6.304], [6.081, 3.107, 17.067], [2.95, 8.216, 5.582], [0.12, 10.6, 13.588], [3.954, 6.67, 9.007], [9.045, 0.921, 17.801], [1.543, 2.091, 16.148], [7.539, 0.433, 5.536], [5.524, 9.154, 5.507], [0.357, 6.895, 12.185], [8.316, 4.594, 7.948], [9.294, 7.483, 12.698], [4.426, 3.384, 8.83], [3.988, 1.713, 12.644], [6.93, 5.335, 8.554], [2.247, 1.966, 10.61], [0.412, 2.685, 6.847], [1.203, 8.597, 7.494], [1.874, 0.763, 8.472], [1.94, 2.366, 6.431], [6.302, 6.768, 7.971], [8.294, 5.166, 11.162], [10.326, 4.081, 6.282], [7.068, 9.426, 5.977], [8.041, 10.284, 8.577], [0.317, 2.795, 8.476], [5.619, 8.478, 9.993], [9.215, 4.936, 15.521], [9.375, 7.399, 7.528], [2.1, 6.208, 7.076], [9.219, 7.242, 5.91], [4.06, 9.236, 6.237], [2.875, 1.327, 7.282], [8.228, 9.877, 15.796], [3.12, 4.274, 8.502], [8.546, 5.795, 5.585], [5.756, 2.755, 15.462], [6.161, 9.916, 12.304], [1.636, 7.568, 6.304], [8.268, 6.262, 12.37], [5.764, 4.244, 8.477], [7.204, 5.667, 10.096], [3.809, 1.706, 11.01], [8.265, 1.59, 6.413], [5.112, 7.728, 8.647], [0.342, 6.52, 10.524], [4.586, 2.991, 10.389], [7.415, 10.353, 10.089], [0.289, 7.352, 5.377], [3.415, 0.221, 6.238], [9.753, 5.345, 10.446], [2.715, 9.626, 13.543], [9.588, 9.929, 8.241], [7.998, 3.674, 11.663], [4.605, 0.382, 10.451], [8.977, 8.797, 11.904], [7.849, 1.303, 7.991], [10.303, 8.498, 8.291], [2.657, 5.803, 8.551], [1.663, 5.97, 9.824], [7.112, 9.356, 7.609], [8.732, 4.411, 6.404], [4.313, 8.902, 7.788], [8.168, 8.371, 5.376], [1.007, 1.673, 9.528], [9.459, 4.263, 14.102], [10.487, 7.922, 9.786], [4.19, 2.051, 7.927], [7.878, 3.098, 5.911], [3.797, 9.959, 17.952], [6.719, 3.66, 14.557], [0.49, 6.512, 19.555], [1.76, 3.596, 16.662], [0.458, 4.53, 23.253], [7.441, 0.99, 19.634], [3.959, 4.53, 23.253], [0.458, 9.779, 23.254], [9.21, 2.121, 21.244], [3.835, 1.021, 19.559], [3.897, 3.375, 18.682], [7.459, 9.778, 23.253], [7.562, 10.032, 17.987], [7.389, 4.925, 17.759], [5.633, 7.419, 19.042], [3.96, 9.779, 23.253], [2.507, 7.412, 19.153], [5.71, 10.096, 21.434], [5.707, 2.123, 21.244], [9.21, 10.096, 21.433], [4.184, 8.829, 19.601], [4.124, 7.852, 17.548], [0.418, 5.12, 17.814], [2.208, 8.628, 22.824], [3.956, 7.339, 23.191], [0.426, 3.501, 19.06], [9.21, 3.379, 22.826], [7.486, 3.439, 19.135], [3.96, 5.964, 21.723], [7.461, 4.529, 23.254], [7.462, 7.337, 23.194], [3.96, 2.089, 23.2], [8.955, 7.495, 19.254], [2.209, 4.848, 21.435], [1.873, 9.208, 18.403], [9.562, 8.958, 18.102], [9.21, 4.843, 21.431], [5.71, 3.378, 22.827], [9.21, 8.628, 22.825], [5.692, 0.421, 17.886], [0.459, 7.337, 23.198], [3.961, 0.717, 21.728], [2.203, 7.374, 21.24], [4.036, 6.197, 19.685], [0.46, 2.088, 23.199], [0.157, 5.696, 15.813], [7.549, 7.937, 15.398], [0.39, 10.329, 17.612], [2.211, 2.126, 21.245], [5.636, 5.774, 17.579], [9.166, 2.289, 19.185], [2.209, 3.38, 22.828], [0.5, 0.969, 19.523], [7.34, 8.767, 19.559], [2.256, 2.378, 19.194], [5.71, 4.846, 21.435], [5.71, 7.372, 21.242], [5.679, 2.15, 18.974], [7.32, 6.154, 19.568], [9.092, 3.905, 16.826], [5.724, 1.227, 15.07], [7.46, 0.714, 21.726], [0.459, 5.966, 21.724], [2.19, 1.48, 14.752], [2.089, 4.239, 13.407], [7.459, 2.087, 23.196], [0.461, 0.716, 21.727], [9.135, 6.046, 17.956], [7.462, 5.963, 21.724], [9.212, 7.371, 21.242], [5.709, 8.629, 22.824], [2.21, 10.1, 21.436], [7.878, 5.885, 15.754], [5.738, 8.208, 14.686], [2.186, 5.968, 17.766], [1.048, 9.723, 15.79], [4.131, 7.895, 15.667], [3.897, 9.738, 15.947], [0.018, 1.573, 16.074], [4.801, 10.272, 13.929], [3.185, 2.92, 13.781], [9.077, 0.314, 11.817], [3.221, 6.389, 15.202], [4.22, 3.396, 15.282], [9.286, 7.674, 14.288], [2.194, 1.206, 17.429], [6.951, 8.127, 17.284], [8.434, 1.467, 13.547], [1.461, 5.985, 14.107], [8.066, 3.264, 13.421], [3.815, 4.858, 16.938], [9.318, 0.613, 14.916]]}, "run_times": ["melt and quench of 2 cells with the learned potential PET-MAD, 64 runs (164 atoms): 2,583 to 5,877 s each on 4 vCPUs (AMD EPYC, Intel Xeon).", "r²SCAN relaxation in VASP, 128 runs (164 atoms): 961 to 6,635 s each on 16 vCPUs (AMD EPYC, Intel Xeon).", "HSE06 single point in VASP, 4 runs (164 atoms): 1,147 to 1,885 s each on 16 vCPUs (AMD EPYC, Intel Xeon)."]}